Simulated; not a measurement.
{"formula": "Hf6Zr3N", "space_group": "Cmc2_1", "property": "relaxed structure and formation energy", "method": {"name": "r²SCAN", "program": "dft", "known_error": "On alloys and other crystals with few anions or none in our tests, it missed measured formation enthalpies by 0.05 eV per atom and volumes by 1.5% on average. Its competing phases and elements may have used any of our builds. Put on one zero, their energies agreed within 0.13 meV per atom in nine of ten, but about one magnetic run in fifty ended in another state."}, "notes": ["A learned potential took the relaxation's first steps, and DFT finished it. No distortion of lower symmetry was looked for, except any that an order of spins or orbitals brings, so the crystal may be unstable against one.", "The values with spin–orbit coupling rest on a further run, with no atom moved. All the others leave it out.", "The hull is built from a list of measured and predicted phases of these elements, in the same method. Most of those were relaxed by a learned potential and then loosely by DFT, which in a few left the potential's cell as it was.", "In our tests the cohesive energies of 22 transition metals missed by 0.4 eV per atom on average, and a compound carries its elements' errors in proportion.", "The states at the Fermi level are averaged over about 0.1 eV.", "A label such as Hf1 counts that element's sites, in the structure's order.", "The formation energy is relative to hcp Hf, ω-Zr (lower in r²SCAN than its usual form) and N₂ molecules.", "Our list of phases has no other structure of this formula, so none was compared."], "values": {"formation_energy_eV_per_atom": -0.417, "energy_above_hull_meV_per_atom": 21, "cohesive_energy_eV_per_atom": 6.42, "band_gap_eV": 0.0, "states_at_fermi_level_per_eV_per_atom": 0.64, "unenhanced_sommerfeld_coefficient_mJ_per_K2_per_mol_of_atoms": 1.5, "density_g_per_cm3": 10.84, "volume_Å3_per_atom": 20.81, "magnetic_order": "none", "formation_energy_with_spin_orbit_eV_per_atom": -0.418, "band_gap_with_spin_orbit_eV": 0.0, "states_at_fermi_level_with_spin_orbit_per_eV_per_atom": 0.64, "dimensions_of_bonding": 3, "is_polar": true, "nearest_neighbours_Å": {"Hf–N": 2.22, "Zr–N": 2.26, "Hf–Zr": 3.13}, "neighbours": {"Hf1": "1 N at 2.22 Å, 6 Zr (2 at 3.13, 2 at 3.16 and 2 at 3.24 Å) and 6 Hf (2 at 3.17, 2 at 3.21 and 2 at 3.25 Å)", "Hf2 and Hf3": "1 N at 2.22 Å, 8 Hf at 3.13 to 3.26 Å and 4 Zr at 3.15 to 3.27 Å", "Hf4": "6 Zr at 3.15 to 3.24 Å and 6 Hf at 3.17 to 3.25 Å [anticuboctahedron]", "Zr1": "10 Hf at 3.15 to 3.26 Å and 2 Zr at 3.26 Å [anticuboctahedron]", "Zr2": "1 N at 2.26 Å, 10 Hf at 3.13 to 3.27 Å and 2 Zr at 3.20 and 3.26 Å", "N": "4 Hf at 2.22 Å and 2 Zr at 2.26 Å [NHf₄Zr₂ octahedron]"}, "lowest_mixture_of_other_formulas": [{"formula": "HfZr2", "space_group": "P6/mmm", "share_of_atoms": 0.45, "formation_energy_eV_per_atom": -0.03, "structure_is_from": "OQMD"}, {"formula": "Hf6N", "space_group": "P-31c", "share_of_atoms": 0.35, "formation_energy_eV_per_atom": -0.611, "structure_is_from": "OQMD"}, {"formula": "Hf3N", "space_group": "P6_322", "share_of_atoms": 0.2, "formation_energy_eV_per_atom": -1.051, "structure_is_from": "Alexandria"}], "energy_above_that_mixture_meV_per_atom": 21}, "structure": {"cell": {"a": 9.725, "b": 16.725, "c": 5.119}, "sites": [["Hf", "4a", 0, 0.0578, 0], ["Hf", "4a", 0, 0.276, 0.4943], ["Hf", "8b", 0.1643, 0.2213, 0.9992], ["Hf", "8b", 0.1654, 0.4442, 0.4911], ["Zr", "4a", 0, 0.3909, 0.9898], ["Zr", "8b", 0.1644, 0.1105, 0.4958], ["N", "4a", 0, 0.1676, 0.2441]], "relaxed_in": "r²SCAN", "before_relaxation": {"source": "a calculated one from the Alexandria database", "space_group": "Cmc2_1", "cell": {"a": 9.738, "b": 16.744, "c": 5.128}, "sites": [["Hf", "4a", 0, 0.058, 0], ["Hf", "4a", 0, 0.276, 0.4946], ["Hf", "8b", 0.1646, 0.2214, 0.9987], ["Hf", "8b", 0.1656, 0.4441, 0.494], ["Zr", "4a", 0, 0.3909, 0.9927], ["Zr", "8b", 0.1651, 0.1105, 0.4961], ["N", "4a", 0, 0.168, 0.2427]]}}, "notes_on_the_results": {"notes": ["The relaxed crystal is itself among the listed phases, one from Alexandria.", "No lower state came from starting with parallel spins."]}, "run_times": {"relaxation_and_ground_state": ["The learned potential PET-MAD, first guess at the structure, which DFT may not use (20 atoms): 11 s on 4 vCPUs (AMD EPYC).", "r²SCAN single point, 3 runs (20 atoms): from 41 s (105 k-points, light settings) to 1.7 min (24 k-points, spin-polarised) on 4 vCPUs, summing to 3.6 min.", "r²SCAN single point, 2 runs (20 atoms): 45 s (224 k-points) and 1.7 min (105 k-points, spin-polarised, light settings) on 16 vCPUs.", "r²SCAN relaxation (20 atoms, 96 k-points, 6 steps): 83 s on 16 vCPUs (AMD EPYC).", "r²SCAN relaxation (20 atoms, 224 k-points, 4 steps): 2.3 min on 4 vCPUs (AMD EPYC 9R45).", "r²SCAN single point with band energies (20 atoms, 120 k-points, bands at 116 k-points): 87 s on 16 vCPUs (AMD EPYC).", "r²SCAN single point with density of states (20 atoms, 54 k-points, 432-point k-mesh for the density of states): 81 s on 4 vCPUs (Intel Xeon 6975P-C).", "r²SCAN+SOC single point with density of states (20 atoms, 54 k-points, 432-point k-mesh for the density of states): 3.6 min on 16 vCPUs (AMD EPYC).", "Together these used 2.9 vCPU-hours."]}}